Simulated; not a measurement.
{"formula": "Y3FeGe3", "space_group": "C2/m", "property": "Bader charges", "method": {"name": "r²SCAN, with Bader's analysis of the density", "program": "our DFT code", "known_error": "In our tests on over 100 crystals, our DFT code's and VASP's mean charges of an element differed by 0.01 e in the median, and by about 0.3 e at most, in perchlorates, where our DFT code's match a calculation with all the electrons."}, "notes": ["Sites are numbered by element in the order of the structure's list, and are given only where an element's atoms differ by 0.05 e or more.", "A Bader charge is not an oxidation state: in a salt it's usually smaller, and in an alloy it also counts how the atoms share the space.", "Our own script averages the atoms' charges, and gives any maximum of the density on a bond between two like atoms of a non-metal or metalloid to those atoms.", "Electrons between the atoms, as in an electride, count as an atom's unless the density has a maximum there.", "The remaining notes are on the crystal's structure and ground state.", "r²SCAN puts the magnetic metals Cr, Fe and Co too low in energy beside many of their compounds, so one that has been made can seem unstable, most of all where that element is among its competing phases.", "r²SCAN can give a metal moments that are too large, or that the real one lacks, and can choose the wrong order."], "caution": "The crystal's structure or ground state is in some doubt; see the notes after the results.", "values": {"mean_charges_e": {"Y": 1.56, "Fe": -0.2, "Ge": -1.5}, "charges_of_unlike_sites_e": {"Y1": 1.59, "Y2": 1.54, "Y3": 1.56, "Ge1": -1.19, "Ge2": -1.64, "Ge3": -1.66}, "mean_basin_volumes_Å3": {"Y": 16.7, "Fe": 16.4, "Ge": 27.0}}, "structure": {"cell": {"a": 10.733, "b": 4.234, "c": 13.891, "beta": 110.6}, "sites": [["Y", "4i", 0.025, 0, 0.3795], ["Y", "4i", 0.0978, 0, 0.9206], ["Y", "4i", 0.2455, 0, 0.2275], ["Fe", "4i", 0.2581, 0, 0.5913], ["Ge", "4i", 0.358, 0, 0.4536], ["Ge", "4i", 0.3744, 0, 0.9244], ["Ge", "4i", 0.4555, 0, 0.7607]], "relaxed_in": "r²SCAN", "starting_structure": "a calculated one from the Alexandria database"}, "ground_state": {"method": "r²SCAN", "program": "our DFT code", "energy_above_hull_meV_per_atom": 38, "magnetic_order": "antiferromagnetic"}, "notes_on_the_results": {"notes": ["The remaining notes are on the crystal's structure and ground state.", "In its magnetic order, a distortion shifts atoms by up to 0.03 Å, which is averaged out in the structure that is given."]}, "run_times": {"this_property": ["Our DFT code, r²SCAN single point with Bader charges (28 atoms, 162 k-points, spin-polarised): 5.8 min on 16 vCPUs (AMD EPYC)."]}}